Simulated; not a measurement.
{"formula": "La2NBr2F", "space_group": "Ibam", "property": "point defect", "of": {"defect": "interstitial H"}, "method": {"name": "HSE06 supercell at one k-point, with the atoms held where r²SCAN left them after a search in PBEsol, and corrected for its size", "program": "VASP 6.6.1, with our DFT code for the band gap and the permittivities, and pydefect 0.10.1 for the correction", "known_error": "Hydrogen's levels were 0.09 eV from measured ones on average in eight semiconductors, though in wide gaps it came out deep where a shallow state is also seen."}, "notes": ["Charges from +1 to −1 were calculated, in a supercell of 60 atoms whose images lie 12.0 Å apart. There, at one mean-value k-point, away from Γ, VASP relaxed 13 defect structures with PBEsol, and then, with r²SCAN, the best at each charge that the defect held. A relaxation stops, often at its first step in the second functional, once it is predicted to gain under 4 meV more in the first or 8 meV in the second, and that gain is counted. One that runs out of steps may have up to 50 meV left. The size correction (after Kumagai and Oba) uses a static permittivity of 12.2 to 18.1 by axis.", "Only its likeliest places were calculated, so a lower one may have been missed. Only the nearest neighbours are listed, so longer bonds may be left out.", "The remaining notes are on the crystal's structure and ground state.", "The gap of a halide in r²SCAN is typically 25 to 35% too narrow, by our tests."], "caution": "Some of these results are doubtful; see the notes after them.", "values": {"host_band_gap_eV": 3.76, "stable_charges": [1, -1], "transition_levels": [{"charges": "+1/-1", "above_valence_band_eV": 2.86, "below_conduction_band_eV": 0.91}]}, "structure": {"cell": {"a": 6.016, "b": 14.862, "c": 5.983}, "sites": [["La", "8j", 0.2154, 0.0838, 0], ["N", "4a", 0, 0, 0.25], ["Br", "8j", 0.2323, 0.3193, 0], ["F", "4b", 0.5, 0, 0.25]], "relaxed_in": "r²SCAN", "starting_structure": "a calculated one, made by putting other elements into a structure from the Materials Project or the Crystallography Open Database and relaxing it with the learned potential PET-OMat"}, "ground_state": {"method": "r²SCAN", "program": "our DFT code", "energy_above_hull_meV_per_atom": 0, "magnetic_order": "none"}, "notes_on_the_results": {"notes": ["VASP then ran HSE06 on four of the defect's structures and on the perfect cell, with the atoms held. Those are the states that were stable in r²SCAN or might become so, and the hybrid hasn't tested any other charge. The valence-band top is the perfect cell's highest level, moved by r²SCAN's step from its k-point to the true top, and the gap of 3.8 eV is HSE06's by our DFT code.", "As the Fermi level rises through the gap, the defect's charge goes from +1 to −1. (+1/−1) lies 2.86 eV above the valence-band top and 0.91 eV below the conduction-band bottom. It takes more than one electron at once (negative U), and there the charge 0 lies 0.87 eV higher by a hydrogen-like estimate.", "Counting from the valence-band top, the study from r²SCAN's energies, in the same gap, has (+1/−1) at 2.81 eV.", "At a charge of +1, it has 1 N at 1.03 Å. At a charge of −1, it has 2 La at 2.15 Å, 1 N at 2.50 Å and 2 Br at 2.59 Å.", "Much of the conduction-band bottom lies on La, whose 4f levels r²SCAN misplaces, so the defect's levels are less sure than usual.", "HSE06 often makes so wide a gap too narrow, by a few tenths of an eV or, in the widest, by over 2 eV, so levels may lie further from one edge or both than is given, and one just inside the true gap may be missed."]}, "run_times": {"this_property": ["Our DFT code, r²SCAN single point (12 atoms, 32 k-points): 9 s on 4 vCPUs (Intel Xeon).", "Our DFT code, HSE06 single point with band energies (12 atoms, 32 k-points, bands at 1 k-point): 82 s on 16 vCPUs (Intel Xeon).", "Our DFT code, r²SCAN single point with band energies (12 atoms, 64 k-points, bands at 4 k-points): 17 s on 4 vCPUs (Intel Xeon).", "Our DFT code, r²SCAN DFPT Γ-point phonons, permittivity and Born charges with their ground state (12 atoms, 32 k-points, further k-points of its own for the field's response): 37 s on 16 vCPUs (Intel Xeon).", "pydefect, finite-size charge corrections, 21 runs: 2 to 3 s each on 4 vCPUs, summing to 55 s.", "Its runs, timed or not, include those on the perfect crystal, and the semilocal search for the defect's structures."]}}